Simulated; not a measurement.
{"material": "amorphous SiO₂/largely crystalline HfO₂ with an oxide layer of 75% Dy and 25% Sm", "family": "dipole layers between amorphous silica and largely crystalline hafnia", "design": {"dopant": "Dy", "codopant": "Sm", "share": 25}, "added_cations_1e14_per_cm2": {"Dy": 5.44, "Sm": 1.81}, "method": "Learned potentials made this structure. NEP89 quenched the two films, and PET-MAD relaxed them, and then, with every mass set to 25 u, melted the middle of the stack at 5000 K, held it at 3200 K for 4.5 ps, cooled it to 1400 K in 9 ps and then to 100 K, and relaxed it. r²SCAN in our DFT code at 500 eV (PAW, Γ point, dipole correction) then relaxed it for up to 12 steps, towards 0.12 eV/Å. Atoms tagged 0 stayed where the potentials put them, and those tagged 2 moved as one body. The undoped stacks' and crystalline oxides' values were calculated beforehand in our DFT code, with the same PAW files. A threshold shift is the vacuum step of a blank, which is the same stack with a layer of HfO₂, less this stack's. The learned potential is poor for open 4f shells, so it melted Y in place of Dy, and only the DFT relaxation tells the two apart. There Dy is trivalent, with its 4f electrons held in the core, so their levels are left out of the gap. The learned potential is poor for open 4f shells, so it melted Y in place of Sm, and only the DFT relaxation tells the two apart. There Sm is trivalent, with its 4f electrons held in the core, so their levels are left out of the gap.", "check_against_measurements": "This method missed its check: for six elements, differences between mean shifts were 0.32 V off, where 0.25 was allowed and predicting no change gives 0.44. That supports a large change's direction, and not its size. The other quantities are unchecked. Measured with Dy alone, in other stacks: about −0.25 V from a 1 nm cap, of which an unknown share reached the interface (Van Elshocht et al., Journal of Vacuum Science and Technology B 27, 209, 2009). No measured shift was compared for Sm.", "limits": "There is no silicon channel, gate metal or fixed charge, and the layer was put at the interface by hand. The potentials have no explicit long-range electrostatics. PET-MAD's energies favour large dipoles more than r²SCAN's do, so it probably exaggerates differences between layers. The slab's free faces can set its gap. The melt's height is fixed by an assumed volume for each oxide, which the added thickness mostly repeats.", "note": "This is one small glass. Its step scatters from glass to glass by 0.6 to 1.2 V, depending on the layer, so only the mean of many is a prediction. A state's shares are as our DFT code divides it among the atoms, and another division would give other shares.", "caution": "Some of these results are doubtful; see the notes after them.", "zero_of_the_shifts": "The blank only adds HfO₂ to HfO₂, which should shift nothing, yet its vacuum step lies 0.26 ± 0.05 V from that of the stack with no layer, for an unknown cause. So the zero of these shifts is unsure by about that much, and those from the blank were mostly more negative than the measured ones.", "threshold_shift_of_all_cells_V": {"mean": -0.396, "standard_error": 0.062, "cells": 128, "mean_from_the_stack_with_no_layer": -0.131}, "r2SCAN": {"vacuum_step_hafnia_less_silica_eV": -0.922, "slab_gap_eV": 4.072, "highest_filled_state_shares": {"Si": 0.02, "O": 0.95, "Hf": 0.01, "Sm": 0.01, "Dy": 0.01}, "lowest_empty_state_shares": {"Si": 0.0, "O": 0.4, "Hf": 0.6, "Sm": 0.0, "Dy": 0.0}, "threshold_shift_V": -0.344, "largest_force_left_eV_per_angstrom": 0.303, "dopants": {"Dy": {"effective_coordination_number": 5.55, "oxygen_bond_angstrom": 2.266, "share_of_its_oxygens_on_Si": 0.38, "share_of_its_oxygens_on_Hf": 0.69}, "Sm": {"effective_coordination_number": 4.75, "oxygen_bond_angstrom": 2.304, "share_of_its_oxygens_on_Si": 0.6, "share_of_its_oxygens_on_Hf": 0.3}}, "Si_O_Si_bridges": 43, "oxygens_on_one_Si": 10, "O_O_bonds": 0}, "structure_from_the_learned_potentials": {"cell_angstrom": [10.5, 10.5, 29.0], "elements": "Si O Si O O O O O O Si O O Si O O O Si O O O Si O O O Si O O O O O Si O Si Si Si Si Si Si O O O O O Si Si O O O Si O O Si O Si Si O O Si O Si O O O O Si O O O O O Si O O O O Hf O O O O Hf O O Hf O Hf Hf O O O O O Hf O Hf O Hf O Hf Hf Hf O Hf O Hf O Hf O Hf O O Hf O O Hf O Hf O O O O O O Hf Hf Hf Hf O O O O Hf O O O O O O O O O Hf O O Sm Dy O O O O Sm O Dy O O O Dy Dy O Dy O Dy O O", "tags": "11010110011110111000000011111010111100011100100100101001100110111001000112222112122212121111211211121212221122211211221112111221122222221111221211111111111111111111", "positions_angstrom": [[6.408, 6.186, 12.859], [8.543, 0.607, 12.449], [9.562, 9.841, 6.372], [10.294, 7.288, 11.309], [8.583, 8.67, 5.764], [6.328, 4.93, 13.882], [1.005, 1.341, 16.208], [3.155, 3.699, 7.927], [9.185, 4.072, 5.667], [4.083, 6.529, 10.856], [3.938, 10.262, 9.865], [2.656, 2.306, 14.311], [7.72, 8.375, 9.564], [2.905, 9.26, 7.66], [3.884, 7.803, 9.836], [5.932, 3.201, 9.963], [2.98, 9.06, 9.285], [1.441, 1.63, 7.363], [7.373, 2.01, 5.846], [2.531, 6.176, 7.377], [7.741, 3.559, 6.298], [5.068, 5.57, 7.657], [2.299, 7.861, 5.436], [6.284, 1.317, 8.118], [1.627, 1.075, 14.771], [1.151, 3.146, 9.654], [9.184, 9.114, 9.801], [4.544, 9.444, 12.314], [4.623, 3.103, 12.417], [8.574, 0.166, 7.389], [9.828, 10.393, 13.19], [7.752, 3.458, 7.954], [5.179, 9.993, 10.92], [7.022, 2.47, 9.003], [5.833, 2.654, 11.492], [8.525, 1.932, 11.531], [7.122, 0.737, 6.862], [2.515, 6.272, 5.759], [0.587, 4.054, 7.382], [5.643, 1.004, 11.426], [7.327, 2.881, 12.17], [3.604, 5.351, 9.832], [2.121, 0.061, 5.458], [1.067, 1.28, 5.794], [9.033, 6.274, 11.192], [4.037, 5.784, 5.282], [10.129, 0.573, 5.459], [1.446, 8.932, 9.858], [3.575, 5.255, 8.211], [0.416, 9.106, 6.884], [5.676, 7.268, 13.896], [7.108, 8.424, 6.463], [9.692, 4.877, 10.723], [5.492, 5.781, 6.096], [1.964, 9.177, 6.334], [0.181, 9.701, 11.987], [6.488, 9.206, 10.288], [1.657, 3.068, 8.099], [7.347, 8.009, 8.022], [0.4, 3.754, 10.993], [7.963, 6.881, 10.149], [6.373, 9.893, 6.303], [5.763, 0.66, 14.948], [1.44, 4.231, 12.085], [0.041, 8.774, 10.684], [0.985, 2.749, 5.085], [1.237, 5.369, 5.211], [8.112, 1.749, 9.971], [6.233, 7.219, 5.83], [6.572, 4.59, 5.77], [0.334, 4.105, 5.782], [9.215, 9.453, 14.345], [5.991, 4.08, 18.05], [2.366, 8.174, 22.095], [0.603, 3.241, 23.91], [4.115, 7.061, 22.382], [5.86, 5.654, 21.896], [0.314, 9.772, 19.34], [7.585, 6.15, 15.904], [7.619, 0.434, 23.847], [5.985, 0.416, 19.705], [4.111, 3.245, 23.908], [0.609, 0.432, 23.853], [4.108, 1.81, 22.383], [2.543, 1.789, 18.337], [0.615, 7.058, 22.388], [9.366, 5.438, 19.675], [7.607, 3.244, 23.906], [7.644, 4.328, 19.946], [7.498, 6.807, 20.23], [0.702, 7.834, 16.569], [0.653, 4.347, 19.748], [9.357, 4.394, 23.483], [0.582, 1.605, 20.241], [5.836, 5.318, 19.697], [2.353, 0.398, 21.898], [9.319, 0.496, 19.809], [2.663, 9.174, 18.786], [7.676, 3.007, 18.271], [2.357, 4.393, 23.483], [0.773, 8.04, 18.574], [5.859, 2.925, 22.088], [1.442, 5.915, 16.173], [4.107, 5.685, 23.849], [0.605, 1.807, 22.381], [4.121, 8.493, 23.91], [7.4, 8.086, 18.6], [9.291, 4.252, 18.01], [5.86, 4.395, 23.477], [7.614, 8.494, 23.908], [5.865, 8.178, 22.086], [4.09, 7.84, 18.259], [0.674, 6.881, 20.253], [9.358, 5.654, 21.902], [2.328, 5.355, 19.842], [4.135, 6.815, 20.153], [9.368, 9.646, 23.479], [9.368, 8.175, 22.095], [4.169, 1.132, 20.26], [5.511, 9.164, 18.801], [7.792, 9.652, 19.779], [0.62, 8.49, 23.915], [8.088, 6.216, 12.587], [5.588, 6.132, 15.74], [2.281, 0.476, 19.71], [7.61, 1.81, 22.377], [5.868, 9.643, 23.478], [3.961, 4.272, 19.52], [5.871, 6.665, 18.071], [5.862, 0.401, 21.896], [7.606, 5.686, 23.855], [7.615, 7.061, 22.382], [4.111, 0.434, 23.852], [2.356, 2.922, 22.098], [9.363, 0.4, 21.892], [2.351, 5.649, 21.9], [2.611, 10.245, 14.432], [6.241, 1.356, 17.955], [9.126, 1.443, 18.089], [7.863, 9.005, 16.887], [0.609, 5.682, 23.86], [2.366, 9.643, 23.484], [7.577, 1.702, 20.231], [9.357, 2.928, 22.09], [7.452, 0.601, 16.091], [3.536, 8.132, 13.917], [9.331, 7.152, 18.392], [4.437, 4.571, 15.772], [3.262, 6.618, 12.222], [2.506, 6.234, 14.611], [4.342, 0.973, 13.535], [7.858, 2.81, 16.135], [9.173, 7.711, 15.672], [9.985, 2.56, 11.626], [1.963, 4.208, 17.071], [0.326, 1.016, 13.772], [3.058, 4.398, 13.408], [4.038, 3.218, 17.445], [10.198, 5.593, 15.294], [0.564, 2.702, 17.852], [2.313, 6.595, 18.17], [8.341, 4.427, 14.854], [5.628, 6.209, 11.416], [4.262, 7.665, 16.23]]}, "structure_after_r2SCAN": {"cell_angstrom": [10.5, 10.5, 29.0], "elements": "Si O Si O O O O O O Si O O Si O O O Si O O O Si O O O Si O O O O O Si O Si Si Si Si Si Si O O O O O Si Si O O O Si O O Si O Si Si O O Si O Si O O O O Si O O O O O Si O O O O Hf O O O O Hf O O Hf O Hf Hf O O O O O Hf O Hf O Hf O Hf Hf Hf O Hf O Hf O Hf O Hf O O Hf O O Hf O Hf O O O O O O Hf Hf Hf Hf O O O O Hf O O O O O O O O O Hf O O Sm Dy O O O O Sm O Dy O O O Dy Dy O Dy O Dy O O", "tags": "11010110011110111000000011111010111100011100100100101001100110111001000112222112122212121111211211121212221122211211221112111221122222221111221211111111111111111111", "positions_angstrom": [[6.403, 6.17, 12.756], [8.639, 0.553, 12.396], [9.562, 9.841, 6.372], [10.332, 7.216, 11.258], [8.583, 8.67, 5.764], [6.25, 4.84, 13.66], [0.654, 1.233, 15.995], [3.155, 3.699, 7.927], [9.185, 4.072, 5.667], [4.176, 6.494, 10.773], [4.003, 10.204, 9.833], [2.718, 2.252, 14.514], [7.77, 8.329, 9.542], [2.905, 9.26, 7.66], [4.0, 7.744, 9.726], [5.98, 3.198, 9.975], [3.064, 8.996, 9.249], [1.441, 1.63, 7.363], [7.373, 2.01, 5.846], [2.531, 6.176, 7.377], [7.741, 3.559, 6.298], [5.068, 5.57, 7.657], [2.299, 7.861, 5.436], [6.284, 1.317, 8.118], [1.636, 1.006, 14.741], [1.166, 3.104, 9.646], [9.259, 9.035, 9.706], [4.582, 9.387, 12.258], [4.636, 2.998, 12.371], [8.574, 0.166, 7.389], [10.012, 10.346, 12.991], [7.752, 3.458, 7.954], [5.243, 9.944, 10.893], [7.039, 2.461, 8.995], [5.873, 2.593, 11.477], [8.564, 1.881, 11.479], [7.122, 0.737, 6.862], [2.515, 6.272, 5.759], [0.587, 4.054, 7.382], [5.748, 0.948, 11.36], [7.38, 2.812, 12.163], [3.604, 5.309, 9.819], [2.121, 0.061, 5.458], [1.067, 1.28, 5.794], [9.069, 6.21, 11.131], [4.037, 5.784, 5.282], [10.129, 0.573, 5.459], [1.535, 8.754, 9.774], [3.575, 5.255, 8.211], [0.416, 9.106, 6.884], [5.733, 7.244, 13.78], [7.108, 8.424, 6.463], [9.708, 4.808, 10.678], [5.492, 5.781, 6.096], [1.964, 9.177, 6.334], [0.314, 9.661, 11.786], [6.57, 9.158, 10.299], [1.657, 3.068, 8.099], [7.347, 8.009, 8.022], [0.429, 3.71, 10.978], [8.027, 6.825, 10.078], [6.373, 9.893, 6.303], [6.06, 0.532, 14.837], [1.443, 4.177, 12.081], [0.118, 8.658, 10.555], [0.985, 2.749, 5.085], [1.237, 5.369, 5.211], [8.147, 1.717, 9.926], [6.233, 7.219, 5.83], [6.572, 4.59, 5.77], [0.334, 4.105, 5.782], [9.409, 9.407, 14.148], [5.942, 4.43, 17.315], [2.271, 8.187, 21.668], [0.508, 3.253, 23.483], [4.02, 7.073, 21.955], [5.766, 5.666, 21.469], [0.178, 9.82, 18.885], [7.605, 6.049, 15.556], [7.524, 0.446, 23.42], [5.854, 0.544, 19.301], [4.016, 3.257, 23.482], [0.514, 0.444, 23.426], [4.014, 1.822, 21.957], [2.455, 1.744, 17.893], [0.52, 7.07, 21.962], [9.257, 5.459, 19.278], [7.512, 3.256, 23.479], [7.459, 4.352, 19.456], [7.461, 6.844, 19.832], [0.679, 7.799, 16.215], [0.53, 4.361, 19.468], [9.262, 4.406, 23.056], [0.462, 1.647, 19.778], [5.75, 5.401, 19.293], [2.258, 0.41, 21.472], [9.184, 0.541, 19.389], [2.565, 9.21, 18.417], [7.5, 3.089, 17.734], [2.262, 4.405, 23.057], [0.702, 8.075, 18.206], [5.764, 2.938, 21.662], [1.414, 5.892, 15.934], [4.012, 5.697, 23.423], [0.51, 1.82, 21.954], [4.026, 8.505, 23.483], [7.353, 8.188, 18.248], [9.226, 4.245, 17.666], [5.765, 4.407, 23.051], [7.52, 8.506, 23.481], [5.77, 8.19, 21.66], [4.036, 7.924, 17.932], [0.586, 6.885, 19.832], [9.263, 5.666, 21.476], [2.238, 5.304, 19.362], [4.077, 6.851, 19.744], [9.273, 9.658, 23.052], [9.273, 8.188, 21.668], [4.028, 1.17, 19.88], [5.446, 9.307, 18.339], [7.672, 9.715, 19.442], [0.525, 8.502, 23.489], [8.119, 6.158, 12.52], [5.602, 5.903, 15.703], [2.166, 0.491, 19.303], [7.515, 1.822, 21.95], [5.773, 9.655, 23.052], [3.984, 4.284, 19.133], [5.864, 6.809, 17.749], [5.767, 0.413, 21.469], [7.511, 5.698, 23.429], [7.52, 7.073, 21.956], [4.016, 0.446, 23.425], [2.261, 2.934, 21.671], [9.268, 0.412, 21.465], [2.256, 5.662, 21.473], [2.624, 10.172, 14.493], [5.827, 1.777, 17.75], [8.886, 1.456, 17.644], [7.977, 9.028, 16.567], [0.514, 5.695, 23.434], [2.271, 9.655, 23.057], [7.492, 1.744, 19.835], [9.262, 2.94, 21.663], [8.081, 0.541, 15.473], [3.578, 8.039, 13.847], [9.261, 7.144, 17.969], [4.206, 4.54, 15.384], [3.377, 6.559, 12.14], [2.401, 6.236, 14.361], [4.439, 0.891, 13.587], [7.823, 2.87, 15.698], [9.16, 7.571, 15.412], [10.007, 2.521, 11.595], [1.941, 4.289, 17.095], [0.518, 0.972, 13.519], [3.149, 4.392, 13.327], [4.0, 3.149, 17.112], [10.203, 5.482, 15.049], [0.446, 2.736, 17.606], [2.271, 6.674, 17.832], [8.38, 4.405, 14.388], [5.727, 6.202, 11.265], [4.238, 7.506, 15.967]]}, "notes_on_the_results": {"known_limit": "Where our DFT code holds a lanthanide's 4f shell in the core, it uses pslibrary's PAW files with an added f projector. That projector was set by agreement with VASP, so a repeat in VASP isn't wholly independent. "}, "run_times": ["melt and quench of 2 cells with the learned potential PET-MAD, 64 runs (164 atoms): 2,102 to 5,793 s each on 4 vCPUs (AMD EPYC, Intel Xeon).", "r²SCAN relaxation in our DFT code, 128 runs (164 atoms): 162 to 1,256 s each on 16 vCPUs (AMD EPYC, Intel Xeon).", "HSE06 single point in our DFT code, 4 runs (164 atoms): 432 to 1,277 s each on 16 vCPUs (AMD EPYC, Intel Xeon)."]}